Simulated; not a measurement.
{"formula": "MnFe3O5", "space_group": "Cmcm", "property": "phonon spectrum", "method": {"name": "harmonic phonons by finite displacements in r²SCAN+U", "program": "The DFT code for the forces and phonopy 4.13 for the interpolation, with our own scripts for the force constants and sums", "known_error": "In our tests of r²SCAN on magnetic insulators, mostly with a U, the highest optical frequency at Γ, without any longitudinal shift, was typically 1% from the measured one and at worst 35% (17 crystals), and the entropy, which lacks the spins' part, up to 22% too low (4)."}, "notes": ["The force constants are from frozen waves at 12 distinct wavevectors, on a superlattice that is at least 10 Å across.", "Its magnetic state has less symmetry than its space group, as has any distortion that comes with it, which can split modes, and where it makes two kinds of one named point, the softer is listed.", "The LO–TO splitting is from Born charges and ε∞ found by perturbation theory with PBEsol+U, on the crystal as relaxed in PBEsol+U, with a U of 3.5 eV on Fe and 3.9 eV on Mn, so the longitudinal modes and the highest frequency are less sure than the rest.", "The sums over the modes are given whether or not the crystal survives to each temperature, and leave out anharmonicity, thermal expansion and the spins' part.", "An instability between the calculated wavevectors could be missed, as could a weak one to a uniform strain.", "The Debye temperature is that of a Debye spectrum with the same mean frequency, and can lie far from the usual one, which rests on the sound waves.", "The dispersion's lines are in the reciprocal axes of the conventional cell, and run from Γ up to the wave that doubles the primitive cell. A point with * is interpolated, which is least sure for the lowest branches, and can make a real mode imaginary. At ζ = 0 the longitudinal modes have their shift for that direction. The moments make some equivalent directions unlike. Each line is only one of those, and its indices don't say which.", "Wavevectors q are in the reciprocal axes of the conventional cell. After ≡ comes the shortest equivalent one.", "The remaining notes are on the crystal's structure and ground state.", "In our tests on oxides, the gap in r²SCAN with a U missed measured ones by 0.5 eV on average, and was about as often too wide as too narrow.", "r²SCAN+U can choose the wrong magnetic order, or give one to a crystal that really has none."], "caution": "The crystal's structure or ground state is in some doubt; see the notes after the results.", "values": {"has_imaginary_modes": false, "highest_frequency_cm-1": 635, "optical_frequencies_at_gamma_cm-1": [47, 85, 94, 102, 113, 142, 149, 151, 156, 164, 164, 169, 179, 182, 191, 223, 242, 264, 273, 274, 278, 287, 288, 294, 295, 298, 310, 311, 322, 337, 346, 358, 361, 368, 383, 409, 410, 430, 431, 445, 445, 456, 483, 491, 533, 538, 544, 552, 562, 586, 634], "frequencies_at_zone_boundary_cm-1": {"q = (0, 0, 1/2)": [31, 31, 48, 48, 95, 95, 105, 105, 137, 137, 146, 146, 164, 164, 176, 176, 206, 206, 243, 243, 269, 269, 276, 276, 286, 286, 296, 296, 311, 311, 331, 331, 335, 335, 367, 367, 392, 392, 409, 409, 431, 431, 452, 452, 479, 479, 538, 538, 544, 544, 558, 558, 635, 635], "q = (1, 0, 0) ≡ (0, 1, 0)": [76, 92, 96, 100, 105, 124, 126, 128, 132, 140, 140, 145, 145, 149, 155, 156, 210, 214, 226, 227, 233, 237, 260, 274, 277, 278, 283, 287, 298, 317, 324, 328, 362, 362, 366, 382, 384, 390, 405, 422, 429, 448, 453, 454, 477, 477, 528, 537, 545, 553, 563, 572, 584, 603], "q = (1, 0, 1/2) ≡ (0, 1, 1/2)": [83, 83, 104, 104, 117, 117, 124, 124, 138, 138, 141, 141, 144, 144, 154, 154, 208, 208, 222, 222, 250, 250, 264, 264, 277, 277, 281, 281, 311, 311, 326, 326, 360, 360, 378, 378, 383, 383, 410, 410, 445, 445, 454, 454, 471, 471, 538, 538, 552, 552, 562, 562, 595, 595], "q = (1/2, 1/2, 0)": [96, 100, 136, 140, 148, 152, 160, 163, 171, 173, 180, 190, 195, 196, 210, 216, 244, 248, 264, 270, 280, 285, 291, 307, 314, 316, 324, 331, 339, 342, 344, 347, 376, 393, 411, 413, 420, 432, 435, 439, 447, 457, 459, 460, 477, 488, 488, 491, 502, 520, 541, 568, 570, 585], "q = (1/2, 1/2, 1/2)": [99, 99, 138, 138, 151, 151, 162, 162, 170, 170, 186, 186, 196, 196, 212, 212, 246, 246, 267, 267, 279, 279, 299, 299, 319, 319, 328, 328, 340, 340, 344, 344, 390, 390, 411, 411, 427, 427, 428, 428, 453, 453, 463, 463, 479, 479, 489, 489, 517, 517, 549, 549, 581, 581]}, "dispersion_cm-1": {"(ζ, 0, 0)": {"ζ = 0": [0, 0, 0, 47, 85, 94, 102, 113, 142, 149, 151, 156, 164, 165, 169, 179, 182, 191, 223, 242, 264, 273, 274, 278, 287, 288, 294, 295, 308, 311, 322, 337, 346, 358, 361, 368, 378, 384, 409, 430, 431, 445, 445, 456, 483, 491, 533, 538, 543, 549, 552, 568, 586, 634], "ζ = 1/2*": [97, 101, 132, 138, 146, 154, 161, 163, 176, 181, 182, 183, 198, 200, 206, 216, 231, 240, 262, 281, 285, 285, 290, 301, 323, 325, 330, 333, 335, 336, 340, 346, 368, 398, 413, 414, 425, 426, 432, 437, 443, 456, 462, 469, 474, 482, 490, 500, 503, 511, 547, 566, 571, 585], "ζ = 1": [76, 92, 96, 100, 105, 124, 126, 128, 132, 140, 140, 145, 145, 149, 155, 156, 210, 214, 226, 227, 233, 237, 260, 274, 277, 278, 283, 287, 298, 317, 324, 328, 362, 362, 366, 382, 384, 390, 405, 422, 429, 448, 453, 454, 477, 477, 528, 537, 545, 553, 563, 572, 584, 603]}, "(0, ζ, 0)": {"ζ = 0": [0, 0, 0, 47, 85, 94, 102, 113, 142, 149, 151, 156, 164, 164, 169, 179, 182, 201, 224, 242, 264, 273, 274, 278, 287, 294, 295, 297, 310, 311, 319, 322, 337, 346, 358, 361, 368, 409, 410, 430, 431, 445, 445, 456, 483, 490, 523, 533, 538, 551, 552, 568, 586, 634], "ζ = 1/2*": [48, 60, 75, 94, 100, 104, 117, 118, 121, 144, 150, 154, 157, 157, 166, 169, 177, 191, 217, 240, 258, 263, 274, 281, 283, 286, 287, 288, 303, 315, 320, 323, 331, 355, 368, 392, 394, 394, 397, 431, 433, 443, 445, 453, 477, 478, 528, 541, 543, 548, 558, 569, 585, 614], "ζ = 1": [76, 92, 96, 100, 105, 124, 126, 128, 132, 140, 140, 145, 145, 149, 155, 156, 210, 214, 226, 227, 233, 237, 260, 274, 277, 278, 283, 287, 298, 317, 324, 328, 362, 362, 366, 382, 384, 390, 405, 422, 429, 448, 453, 454, 477, 477, 528, 537, 545, 553, 563, 572, 584, 603]}, "(0, 0, ζ)": {"ζ = 0": [0, 0, 0, 48, 90, 94, 102, 113, 142, 149, 156, 159, 164, 164, 169, 179, 191, 214, 223, 242, 264, 274, 278, 286, 287, 288, 295, 298, 310, 311, 321, 322, 337, 346, 358, 368, 383, 406, 410, 412, 430, 431, 445, 456, 463, 491, 533, 538, 539, 544, 552, 562, 628, 634], "ζ = 1/4*": [16, 24, 43, 48, 73, 98, 110, 118, 135, 144, 148, 154, 163, 164, 165, 185, 198, 212, 226, 253, 258, 275, 277, 282, 286, 287, 295, 298, 310, 311, 325, 326, 337, 341, 363, 368, 385, 403, 409, 410, 430, 431, 446, 456, 469, 487, 535, 540, 543, 543, 553, 561, 630, 635], "ζ = 1/2": [31, 31, 48, 48, 95, 95, 105, 105, 137, 137, 146, 146, 164, 164, 176, 176, 206, 206, 243, 243, 269, 269, 276, 276, 286, 286, 296, 296, 311, 311, 331, 331, 335, 335, 367, 367, 392, 392, 409, 409, 431, 431, 452, 452, 479, 479, 538, 538, 544, 544, 558, 558, 635, 635]}}, "density_of_states": {"bin_width_cm-1": 40, "percent_of_modes": [0, 1, 6, 10, 10, 6, 9, 8, 9, 7, 8, 8, 5, 7, 4, 1]}, "mean_frequency_cm-1": 320, "mean_frequency_by_element_cm-1": {"Mn": 173, "Fe": 229, "O": 405}, "debye_temperature_of_the_mean_frequency_K": 615, "widest_gap_cm-1": 0, "zero_point_energy_meV_per_atom": 59.6, "vibrational_free_energy_meV_per_atom": {"50 K": 59, "100 K": 58, "200 K": 50, "298 K": 33, "600 K": -55, "1000 K": -229}, "vibrational_entropy_J_per_K_mol_atoms": {"50 K": 0.9, "100 K": 4.2, "200 K": 12.5, "298 K": 19.8, "600 K": 35.3, "1000 K": 47.6}, "isochoric_heat_capacity_J_per_K_mol_atoms": {"50 K": 2.4, "100 K": 7.9, "200 K": 16.2, "298 K": 20.1, "600 K": 23.5, "1000 K": 24.4}, "isochoric_specific_heat_at_298_K_J_per_g_K": 0.598, "mean_on_site_force_constant_N_per_m": {"Mn": 119, "Fe": 207, "O": 167}, "rms_displacement_along_one_axis_at_298_K_Å": {"Mn": 0.089, "Fe": 0.07, "O": 0.076}, "rms_displacement_along_one_axis_at_0_K_Å": {"Mn": 0.046, "Fe": 0.04, "O": 0.055}, "rms_displacement_by_axis_at_298_K_Å": {"Mn": {"a": 0.078, "b": 0.081, "c": 0.105}, "Fe": {"a": 0.068, "b": 0.071, "c": 0.071}, "O": {"a": 0.076, "b": 0.076, "c": 0.077}}}, "structure": {"cell": {"a": 2.947, "b": 9.951, "c": 12.567}, "sites": [["Mn", "4c", 0, 0.4868, 0.25], ["Fe", "4a", 0, 0, 0], ["Fe", "8f", 0, 0.2622, 0.6127], ["O", "4c", 0, 0.8319, 0.25], ["O", "8f", 0, 0.0983, 0.1411], ["O", "8f", 0, 0.3501, 0.0475]], "relaxed_in": "r²SCAN+U (U = 1.7 eV on Mn and 2.5 eV on Fe)", "starting_structure": "a calculated one from the Open Quantum Materials Database"}, "ground_state": {"method": "r²SCAN+U", "program": "dft", "energy_above_hull_meV_per_atom": 52, "magnetic_order": "antiferromagnetic", "kind_of_order_is_decided_in_this_method": false}, "notes_on_the_results": {"notes": ["The optical frequencies at Γ are without the shift of the longitudinal modes, which takes none above the highest.", "The zone's boundary is listed only where a wave doubles the cell. The softest mode there has 61% of its kinetic energy on Fe, 26% on O and 13% on Mn, and moves the atoms mostly along a.", "The spectrum has no gap wider than 6 cm⁻¹.", "The forces are those of its calculated antiferromagnetic order at 0 K.", "The remaining notes are on the crystal's structure and ground state.", "The lowest calculated mixture of competing phases rests on the fitted energy of Fe, with which that metal's compounds are usually off by 0.1 eV for each of its atoms, and seldom by over 0.3. Alloys and other metal-rich compounds of Fe are left out in r²SCAN+U, and one of them might lower the mixture.", "The magnetic order is undecided, since the lowest states are too close to rank with confidence.", "The gap depends on the order: in r²SCAN+U and on the same k-points, another state, with a net moment of 1.0 μB per formula unit, has a gap that is 0.69 eV narrower.", "In its magnetic order, a distortion strains the crystal by up to 0.3% and shifts atoms by up to 0.04 Å, which is averaged out in the structure that is given."]}, "run_times": {"this_property": ["r²SCAN+U single point, 195 runs (spin-polarised): from 28 s (36 atoms, 64 k-points) to 5.5 min (72 atoms, 32 k-points) on 16 vCPUs, summing to 7.0 h.", "PBEsol+U single point, 2 runs (36 atoms, 24 k-points, spin-polarised): 39 to 52 s each on 4 vCPUs.", "PBEsol+U single point (36 atoms, 126 k-points, spin-polarised): 27 s on 16 vCPUs (AMD EPYC).", "PBEsol+U search for the lowest filling of the orbitals (36 atoms, 10 k-points, spin-polarised, light settings): 2.9 min on 4 vCPUs (AMD EPYC).", "PBEsol+U relaxation (36 atoms, 24 k-points, spin-polarised, 7 steps): 27 s on 16 vCPUs (AMD EPYC).", "PBEsol+U single point with band energies, 3 runs (36 atoms, 126 k-points, spin-polarised): from 34 s (bands at 29 k-points) to 55 s (bands at 79 k-points) on 16 vCPUs (AMD EPYC), summing to 2.3 min.", "PBEsol+U DFPT permittivity and Born charges with their ground state (36 atoms, 72 k-points, 96-point k-mesh for the field's response in a reduced basis, spin-polarised): 15 min on 32 vCPUs (AMD EPYC).", "phonopy, phonon spectrum and thermal properties from given force constants (18 atoms): 7 s on 4 vCPUs (AMD EPYC).", "phonopy, phonon density of states from given force constants (18 atoms): 3 s on 4 vCPUs (AMD EPYC).", "phonopy, phonon dispersion from given force constants (18 atoms): 2 s on 4 vCPUs (AMD EPYC).", "Together these used 120 vCPU-hours."]}}